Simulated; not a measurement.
{"formula": "NiPdF6", "space_group": "R-3", "property": "magnetic ground state among collinear orders", "method": {"name": "r²SCAN+U (U = 2.4 eV on Ni)", "program": "dft", "known_error": "On oxides and halides with a U in our tests, it told rightly whether a magnet has a net moment or is an antiferromagnet in 158 of 184, missed measured ordered moments by 0.3 μB on average, and gave an order to 10 of 11 that really have none."}, "notes": ["The moments are spins alone, and a site's is that within a sphere whose radius is about 0.4 of its atom's shortest bond.", "In our tests on five chlorides and bromides, the gap in r²SCAN with a U was up to 1.5 eV too narrow. We have tested no fluoride, whose gap may be several eV too narrow."], "caution": "Some of these results are doubtful; see the notes after them.", "structure": {"cell": {"a": 4.897, "c": 13.542}, "sites": [["Ni", "3a", 0, 0, 0], ["Pd", "3b", 0, 0, 0.5], ["F", "18f", -0.0077, 0.3449, 0.751]], "relaxed_in": "r²SCAN+U (U = 2.4 eV on Ni)", "starting_structure": "a calculated one from the Materials Cloud three-dimensional crystals database, as copied in the data set Massive Atomic Diversity"}, "values": {"magnetic_order": "ferromagnetic", "kind_of_order_is_decided_in_this_method": true, "net_moment_μB_per_formula_unit": 2.0, "magnetisation_T": 0.25, "site_moments_μB": {"Ni": 1.73, "Pd": 0.04}, "list_of_orders": [{"order": "parallel spins", "energy_meV_per_magnetic_atom": 0}, {"order": "spins opposed in 1/3 of the Ni–Ni pairs at 4.90 Å and 1/6 at 5.33 Å", "energy_meV_per_magnetic_atom": 1.2}, {"order": "spins opposed in 2/3 of the Ni–Ni pairs at 4.90 Å and 2/3 at 5.33 Å", "energy_meV_per_magnetic_atom": 1.3}, {"order": "spins opposed in 2/3 of the Ni–Ni pairs at 4.90 Å and 1/3 at 5.33 Å", "energy_meV_per_magnetic_atom": 2.5}]}, "measured": ["Measured: saturation moment per atom 0.177 μB (LiSbF6 type, 4.2 K, magnetization vs 1/H)."], "ground_state": {"method": "r²SCAN+U", "program": "dft", "energy_above_hull_meV_per_atom": 0}, "notes_on_the_results": {"notes": ["By their coarse meshes of k-points, the list's energies can be several meV off.", "This is the lowest state found from six collinear starts. The list's distances and energies, per Ni, are from rougher runs with fewer k-points, on the structure relaxed from parallel spins. With the full k-points, and relaxed only where that promised a gain, the best other state lies 1.2 meV per Ni higher. The list leaves out further states, from +3.5 up."]}}